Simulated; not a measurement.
{"formula": "SrNi9P5", "space_group": "P6_3/mmc", "property": "core-level shift in X-ray photoemission", "of": {"line": "Ni 2p", "reference": "NiAl, in space group 221"}, "method": {"name": "r²SCAN without spin–orbit coupling, with a core electron lifted to the Fermi level on one atom in a supercell of 90 atoms, and the valence electrons relaxed (ΔSCF). Our own script subtracts the reference crystal's result", "program": "VASP 6.6.1", "known_error": "In our tests on 43 lines of metals it missed the measured shifts by 0.3 eV on average, and Pd's and Pt's in intermetallics were about 0.6 too high."}, "notes": ["The sites of Ni are numbered as the structure lists them, and a value without a site is the mean over its atoms.", "A positive shift is a higher binding energy than the reference's. The initial-state part is from the level's depth in the ground state, and the screening part is positive where the hole is screened less well than in the reference. Satellites, vibrations and surfaces are left out.", "The level's depth is from the crystal's own cell, and the screening part from two runs of the supercell with the same settings, with the hole and without. There the hole's atom is a species of its own, and the others may have softer PAW files.", "The reference was calculated at its measured structure."], "structure": {"cell": {"a": 6.458, "c": 10.688}, "sites": [["Sr", "2a", 0, 0, 0], ["Ni", "6h", 0.2029, 0.4058, 0.25], ["Ni", "12k", 0.4642, 0.9284, 0.6077], ["P", "4f", "1/3", "2/3", 0.0611], ["P", "6h", 0.8263, 0.6526, 0.25]], "relaxed_in": "r²SCAN", "starting_structure": "a calculated one from the Materials Project"}, "values": {"binding_energy_from_the_fermi_level_eV": 852.84, "binding_energy_shift_eV": 0.04, "initial_state_part_eV": 0.17, "screening_part_eV": -0.13, "binding_energy_from_the_fermi_level_by_site_eV": {"Ni1": 852.99, "Ni2": 852.77}, "binding_energy_shift_by_site_eV": {"Ni1": 0.19, "Ni2": -0.03}, "initial_state_part_by_site_eV": {"Ni1": 0.3, "Ni2": 0.11}, "screening_part_by_site_eV": {"Ni1": -0.11, "Ni2": -0.14}, "counted_from": "the Fermi level", "reference_counted_from": "the Fermi level"}, "ground_state": {"method": "r²SCAN", "program": "our DFT code", "energy_above_hull_meV_per_atom": 0, "magnetic_order": "none"}, "run_times": {"this_property": ["VASP, r²SCAN ground state with its core levels, 2 runs: 33 s (2 atoms, 8,788 k-points) and 12 min (30 atoms, 320 k-points) on 16 vCPUs (Intel Xeon).", "VASP, r²SCAN ΔSCF core-level binding energy from a ground state and a core-hole run, 3 runs: from 3.7 min (32 atoms, 4×4×4 k-mesh) to 49 min (90 atoms, 3×3×3 k-mesh) on 16 vCPUs, summing to 96 min.", "Together these used 29 vCPU-hours.", "Its runs, timed or not, include those on its reference."]}}